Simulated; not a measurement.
{"what": "the Si 2p, Hf 4f and O 1s XPS lines at a defect", "defect": "a vacancy of O", "place": "0.3 Å into the amorphous HfO₂ from interface 1, amorphous HfO₂ under amorphous SiO₂", "stack": "amorphous HfO₂ on amorphous SiO₂", "series": ["XPS lines: the vacancy at site 71 in a stack of amorphous HfO₂ on amorphous SiO₂, and in stacks of the same bonding, by the share of Zr among Hf and Zr"], "model": "The clean cell has 225 atoms and is 11.0 × 11.0 Å in the plane. It repeats 12 Å of amorphous HfO₂ and 12 Å of amorphous SiO₂, with no vacuum. The periodic stack has 12 Å of amorphous HfO₂ and 12 Å of amorphous SiO₂, with two abrupt interfaces and no hydrogen. Both glasses were melted and quenched together, with walls to keep their cations from mixing, on the learned potential NEP89, and then annealed on the learned potential PET-MAD, while a restraint kept the layers from polarising along the normal. This one was chosen from 12 that r²SCAN relaxed, by their energies, gaps, built-in fields and odd coordinations. r²SCAN aged it by keeping whichever of 441 local disturbances lowered it, and relaxed its atoms and its period at a fixed area. It is one model of many possible local structures.", "method": "XPS binding energies by ΔSCF in VASP 6.6.1, with plane waves to 420 eV and PAW potentials, in the screened hybrid HSE06, the meta-GGA r²SCAN and the GGA PBEsol, each self-consistent. A binding energy is the total energy with one core electron taken from one atom, less the ground state's, with the atoms held. The valence electrons relax about the hole. The hole is spherical and has no spin, and the other core electrons are frozen, so there are no multiplets, spin–orbit splittings, satellites or widths. The structures were relaxed beforehand in our DFT code's HSE06. The runs have the one k-point (¼, ¼, ¼). The electron leaves the cell, and the hole's periodic images are removed by this study's own solution of Komsa and Pasquarello's model, with the layers' calculated optical permittivities. That leaves a lone hole at its nearest interface, with the thick layer on each side going on for ever, and with any layer of under 8.5 Å between them as it is. No layer has free carriers. The defect has the lowest form that a search found near its site, from starts that were built by rule or proposed by learned potentials. It's named as it was built, and its bonds show what it became. Only a few of the added and near atoms have a hole. Most near ones were picked for a bond to an added atom or for the largest change of their potential in our DFT code, so they aren't typical. Each charge has the spin that a search for lower electronic states found in our DFT code, and keeps it with the hole. Of the charges that stayed at the defect, those given are up to three that HSE06 has lowest as the Fermi level crosses the gap of amorphous HfO₂, with the one at its top, and the neutral one of a bare O vacancy. None under −4 was tried, and those over +4 only for some impurities and added protons. The defect's own images are removed by that model too, with static permittivities, and its cell is lined up with the clean stack at the far atoms. The PAW files are Hf_sv_GW, O and Si_GW. VASP's warning from BRMIX comes once, as a charged cell's run starts from neutral atoms' densities, and is harmless there. Where mixing didn't settle, a run went on by direct minimisation, and any error from FEXCP is that first try's.", "known_errors": "Against measurements, this study's HSE06 values (r²SCAN's at metals) were off on average by 0.32 eV (28.4%) in 55 shifts of atoms at interfaces or defects (with the right sign in 50 of the 51 of 0.3 eV or more), 0.33 eV (12.1%) in 16 shifts between layers (with the right sign in 16 of the 16 of 0.3 eV or more) and 0.42 eV (42% of a typical shift of 1 eV) in 38 lines counted from another element's or from a metal's Fermi level. Our marks are 25% with nine right signs in ten for each of the first two groups, and 0.5 eV for the third. By those, the first misses. Without GeO₂'s values, whose miss led us to change Ge's PAW file, the first group was 0.29 eV (26.6%) off, and the first misses. 49 more measured values have no calculated one. A measured peak's assignment to a bonding is itself often inferred, and some were measured on another shell, as Ga's and Ge's 3d. Of the shifts in the first two groups, Si's 36 were 0.20 eV (10.8%) off; O's 12 were 0.50 eV (32.1%) off. As a test of the frozen core, HSE06's shifts between gas molecules were set against all-electron ΔSCF in PySCF: Si 2p was, on average over 5 shifts, 0.26 eV (12%) too large; Hf 4f was, on average over 3 shifts, 0.29 eV (21%) too large; O 1s was, on average over 15 shifts, 0.02 eV (1%) off. In r²SCAN, a cell of twice the area moved six shifts in three clean stacks by up to 0.04 eV (4% of a shift of 1 eV), and a 4 × 4 mesh of k-points by up to 0.01. A shift between two layers includes this model's interface dipole. Its error can only be judged from the band offsets, which have the functional's own error too. In our DFT code's HSE06 its barrier for holes from amorphous HfO₂ into amorphous SiO₂, as a mean over its interfaces, is 0.37 eV (36%) under the median of 2 laboratories' measurements. Over this study's defects the size checks average 0.02, 0.03 and 0.07 eV at charges 0, ±1 and ±2 (about 9, 3 and 6% of the initial-state changes), though far-reaching forms have none. At ±3 and ±4, where few have one, the correction for the defect's images averages 0.4 eV (25%). No higher charge has one, so those are the least sure. ", "notes": ["With the defect in charge +2, O209 lies 1.7 Å from its own site in the clean stack; 7 bonds beyond the defect's own atoms have formed or broken, so the changes include a rearrangement of the stack."], "conventions": "A shift is positive where the binding energy is higher, and counts from a layer's mean line in the clean stack: Si 2p from that of the amorphous SiO₂ and Hf 4f and O 1s from that of the amorphous HfO₂. A mean line is that of the layer's regular inner atoms, with their mean initial state and the mean screening of up to three of them. A shift's initial-state part is that of the core's Kohn–Sham level in the ground state, and its final-state part is the rest, which comes from how the hole is screened. Each binding energy is calculated as a difference from the same line in a gas, and put on an absolute scale by the measured Si 2p at 107.3 eV in SiH₄ (as given in Ozaki, arXiv:1607.05544, 2016) and O 1s at 539.9 eV in H₂O (as given in Huang, J. Chem. Theory Comput., 20, 7990, 2024). A shift uses no measured value. The valence edge of amorphous HfO₂ is its bulk's, at the layer's middle in the clean stack, in each functional's own bands, and a crystal's includes spin–orbit coupling. Its distance from this cell's last filled level is our DFT code's, with r²SCAN's for PBEsol. A measurement from the Fermi level is higher by that level's height over the edge. An IAO charge is an atom's charge in our DFT code's intrinsic atomic orbitals, in HSE06, without the hole. Atoms keep their numbers in the clean stack. A depth counts from the plane that divides two layers, which an interface's own atoms can lie on either side of. Interface 1 is amorphous HfO₂ under amorphous SiO₂. Interface 2 is amorphous HfO₂ over amorphous SiO₂. Added atoms follow the last. A change is an atom's binding energy with the defect, less its own in the clean stack. Places in Å count from the defect's centre, with z across the layers. A size check is what a cell of twice the area, relaxed again, would add to a line's initial-state part, going by the potential at that atom in our DFT code's HSE06. The values don't include it.", "mean_lines_of_the_clean_stack": [{"line": "Hf 4f", "layer": "amorphous HfO₂", "inner_atoms": 22, "of_which_a_hole_counts_in_the_mean": 3, "shift_eV": "the zero", "Hf 4f binding energy from the valence edge of amorphous HfO₂, less that of gaseous HfF₄ from the vacuum, eV": {"HSE06": -11.5, "r²SCAN": -10.71, "PBEsol": -10.43}, "standard_deviation_of_their_initial_state_shifts_in_PBEsol_eV": 0.26, "slope_of_the_layer's_initial_state_shifts_along_z_in_PBEsol_eV_per_nm": -0.24, "part of the line that is screening by the other layers, in the continuum model, eV": 0.05}, {"line": "O 1s", "layer": "amorphous HfO₂", "inner_atoms": 38, "of_which_a_hole_counts_in_the_mean": 3, "shift_eV": "the zero", "O 1s binding energy from the valence edge of amorphous HfO₂, eV": {"HSE06": 527.54, "r²SCAN": 528.27, "PBEsol": 528.68}, "standard_deviation_of_their_initial_state_shifts_in_PBEsol_eV": 0.28, "slope_of_the_layer's_initial_state_shifts_along_z_in_PBEsol_eV_per_nm": -0.24, "part of the line that is screening by the other layers, in the continuum model, eV": 0.06}, {"line": "Si 2p", "layer": "amorphous SiO₂", "inner_atoms": 16, "of_which_a_hole_counts_in_the_mean": 3, "shift_eV": "the zero", "Si 2p binding energy from the valence edge of amorphous HfO₂, eV": {"HSE06": 100.16, "r²SCAN": 100.88, "PBEsol": 100.97}, "standard_deviation_of_their_initial_state_shifts_in_PBEsol_eV": 0.2, "slope_of_the_layer's_initial_state_shifts_along_z_in_PBEsol_eV_per_nm": -0.17, "part of the line that is screening by the other layers, in the continuum model, eV": -0.11}, {"line": "O 1s", "layer": "amorphous SiO₂", "inner_atoms": 34, "of_which_a_hole_counts_in_the_mean": 3, "shift_eV": {"HSE06": 1.75, "r²SCAN": 1.81, "PBEsol": 1.71}, "O 1s binding energy from the valence edge of amorphous HfO₂, eV": {"HSE06": 529.28, "r²SCAN": 530.08, "PBEsol": 530.39}, "standard_deviation_of_their_initial_state_shifts_in_PBEsol_eV": 0.18, "slope_of_the_layer's_initial_state_shifts_along_z_in_PBEsol_eV_per_nm": -0.17, "part of the line that is screening by the other layers, in the continuum model, eV": -0.1}], "the_same_atoms_in_the_clean_stack": [{"atom": "Si131", "place": "1.1 Å into the amorphous SiO₂ from interface 1", "bonds_angstrom": {"O71": 1.591, "O61": 1.61, "O76": 1.623, "O83": 1.652}, "iao_charge": 1.78, "Si 2p shift, eV": {"HSE06": -0.31, "r²SCAN": -0.33, "PBEsol": -0.34}, "parts_of_PBEsol's_shift_eV": {"initial_state": -0.08, "final_state": -0.26}}, {"atom": "Hf19", "place": "1.3 Å into the amorphous HfO₂ from interface 1", "bonds_angstrom": {"O209": 1.944, "O71": 2.035, "O43": 2.086, "O47": 2.101, "O100": 2.106, "O198": 2.217}, "iao_charge": 1.55, "Hf 4f shift, eV": {"HSE06": -0.2, "r²SCAN": -0.18, "PBEsol": -0.2}, "parts_of_PBEsol's_shift_eV": {"initial_state": -0.38, "final_state": 0.18}}, {"atom": "O209", "place": "0.3 Å into the amorphous SiO₂ from interface 1", "bonds_angstrom": {"Si148": 1.601, "Hf19": 1.944}, "bond_angles_degrees": [137], "iao_charge": -0.85, "O 1s shift, eV": {"HSE06": 0.22, "r²SCAN": 0.26, "PBEsol": 0.19}, "parts_of_PBEsol's_shift_eV": {"initial_state": -0.61, "final_state": 0.8}}], "with_the_defect": [{"charge": "+2", "net_spin_moment_mu_B": 0, "place": "0.3 Å into the amorphous HfO₂ from interface 1", "new_bonds_angstrom": {"Hf14–O50": 2.28, "Hf39–O105": 2.67, "Si131–O209": 1.71}, "broken_bonds_angstrom": {"Hf10–O220": 2.95, "Hf11–O69": 3.14, "Hf20–O50": 2.97, "Hf28–O89": 2.99, "Hf35–O43": 2.98}, "atoms_with_a_hole": [{"atom": "Si131", "which": "2.1 Å from the defect's centre", "place": "1.6 Å into the amorphous SiO₂ from interface 1", "bonds_angstrom": {"O61": 1.587, "O83": 1.614, "O76": 1.637, "O209": 1.707}, "iao_charge": 1.8, "Si 2p shift, eV": {"HSE06": 1.58, "r²SCAN": 1.51, "PBEsol": 1.4}, "parts_of_PBEsol's_shift_eV": {"initial_state": 1.58, "final_state": -0.18}, "change_eV": {"HSE06": 1.89, "r²SCAN": 1.84, "PBEsol": 1.74}, "parts_of_PBEsol's_change_eV": {"initial_state": 1.66, "final_state": 0.08}, "size_check_eV": 0.07}, {"atom": "Hf19", "which": "2.0 Å from the defect's centre", "place": "1.3 Å into the amorphous HfO₂ from interface 1", "bonds_angstrom": {"O100": 1.929, "O43": 1.95, "O47": 2.061, "O198": 2.067, "O209": 2.132}, "iao_charge": 1.58, "Hf 4f shift, eV": {"HSE06": 0.95, "r²SCAN": 0.91, "PBEsol": 0.86}, "parts_of_PBEsol's_shift_eV": {"initial_state": 0.73, "final_state": 0.13}, "change_eV": {"HSE06": 1.15, "r²SCAN": 1.09, "PBEsol": 1.05}, "parts_of_PBEsol's_change_eV": {"initial_state": 1.11, "final_state": -0.06}, "size_check_eV": 0.07}, {"atom": "O209", "which": "1.5 Å from the defect's centre", "place": "0.7 Å into the amorphous SiO₂ from interface 1", "bonds_angstrom": {"Si131": 1.707, "Si148": 1.771, "Hf19": 2.132}, "bond_angles_degrees": [87, 131, 135], "iao_charge": -0.87, "O 1s shift, eV": {"HSE06": 3.74, "r²SCAN": 3.71, "PBEsol": 3.46}, "parts_of_PBEsol's_shift_eV": {"initial_state": 2.43, "final_state": 1.03}, "change_eV": {"HSE06": 3.52, "r²SCAN": 3.45, "PBEsol": 3.27}, "parts_of_PBEsol's_change_eV": {"initial_state": 3.04, "final_state": 0.23}, "size_check_eV": 0.08}], "near_atoms_angstrom": {"O209": [0.9, 0.57, 1.01], "Hf19": [1.38, 1.04, -1.01], "Si131": [-0.53, 0.62, 1.95], "O100": [0.63, -0.14, -2.34], "O83": [-1.61, 1.57, 1.22], "O61": [-1.14, -0.81, 2.3], "O47": [0.11, 2.66, -1.19], "O193": [-2.0, 0.94, -2.02], "O177": [0.83, -2.91, -0.98], "O198": [2.96, -0.27, -1.14], "Si148": [1.78, 0.86, 2.52], "Hf8": [-1.28, -0.63, -3.04], "O91": [-1.99, -2.11, -1.76], "O76": [0.35, 1.21, 3.2], "Hf23": [-1.91, 2.8, -0.99], "O88": [0.71, -2.54, 2.43], "Hf25": [1.83, -2.03, -2.64]}, "PBEsol's initial-state changes of the near atoms' lines, with no hole, eV": {"O209 1s": 3.04, "Hf19 4f": 1.11, "Si131 2p": 1.66, "O100 1s": 0.91, "O83 1s": 0.94, "O61 1s": 1.04, "O47 1s": 0.57, "O193 1s": 0.37, "O177 1s": 0.37, "O198 1s": 0.47, "Si148 2p": 1.89, "Hf8 4f": 0.29, "O91 1s": 0.17, "O76 1s": 1.28, "Hf23 4f": 0.27, "O88 1s": 0.58, "Hf25 4f": 0.3}}, {"charge": "0", "net_spin_moment_mu_B": 0, "place": "0.3 Å into the amorphous HfO₂ from interface 1", "atoms_with_a_hole": [{"atom": "Si131", "which": "1.4 Å from the defect's centre", "place": "0.9 Å into the amorphous SiO₂ from interface 1", "bonds_angstrom": {"O61": 1.658, "O76": 1.674, "O83": 1.704, "Hf19": 2.859}, "iao_charge": 1.03, "Si 2p shift, eV": {"HSE06": -1.67, "r²SCAN": -1.74, "PBEsol": -1.58}, "parts_of_PBEsol's_shift_eV": {"initial_state": -0.83, "final_state": -0.75}, "change_eV": {"HSE06": -1.35, "r²SCAN": -1.41, "PBEsol": -1.24}, "parts_of_PBEsol's_change_eV": {"initial_state": -0.75, "final_state": -0.49}, "size_check_eV": 0.0}, {"atom": "Hf19", "which": "2.0 Å from the defect's centre", "place": "1.2 Å into the amorphous HfO₂ from interface 1", "bonds_angstrom": {"O209": 1.939, "O100": 2.04, "O43": 2.061, "O47": 2.107, "O198": 2.242, "Si131": 2.859}, "iao_charge": 1.42, "Hf 4f shift, eV": {"HSE06": -0.35, "r²SCAN": -0.34, "PBEsol": -0.3}, "parts_of_PBEsol's_shift_eV": {"initial_state": -0.3, "final_state": 0.0}, "change_eV": {"HSE06": -0.16, "r²SCAN": -0.16, "PBEsol": -0.1}, "parts_of_PBEsol's_change_eV": {"initial_state": 0.07, "final_state": -0.17}, "size_check_eV": 0.02}, {"atom": "O209", "which": "2.8 Å from the defect's centre", "place": "0.4 Å into the amorphous SiO₂ from interface 1", "bonds_angstrom": {"Si148": 1.611, "Hf19": 1.939}, "bond_angles_degrees": [135], "iao_charge": -0.84, "O 1s shift, eV": {"HSE06": 0.05, "r²SCAN": 0.09, "PBEsol": 0.05}, "parts_of_PBEsol's_shift_eV": {"initial_state": -0.58, "final_state": 0.63}, "change_eV": {"HSE06": -0.17, "r²SCAN": -0.17, "PBEsol": -0.14}, "parts_of_PBEsol's_change_eV": {"initial_state": 0.03, "final_state": -0.17}, "size_check_eV": 0.0}], "near_atoms_angstrom": {"Si131": [-0.4, 0.45, 1.21], "Hf19": [1.42, 1.04, -0.91], "O61": [-1.17, -0.78, 2.02], "O100": [0.7, -0.22, -2.35], "O83": [-1.66, 1.58, 1.0], "O76": [0.49, 1.17, 2.43], "O209": [2.44, 1.09, 0.74], "O47": [0.07, 2.63, -1.23], "O193": [-2.06, 0.94, -2.08], "O177": [0.83, -2.95, -0.97], "Si148": [2.09, 0.93, 2.3], "Hf8": [-1.23, -0.63, -2.95], "O91": [-2.11, -2.04, -1.72], "O198": [3.09, -0.38, -1.4], "Hf23": [-1.93, 2.72, -0.91], "O88": [0.71, -2.47, 2.45], "Si122": [-0.59, -1.77, 3.16]}, "PBEsol's initial-state changes of the near atoms' lines, with no hole, eV": {"Si131 2p": -0.75, "Hf19 4f": 0.07, "O61 1s": -0.42, "O100 1s": 0.1, "O83 1s": -0.29, "O76 1s": -0.46, "O209 1s": 0.03, "O47 1s": -0.01, "O193 1s": -0.03, "O177 1s": -0.01, "Si148 2p": -0.18, "Hf8 4f": -0.1, "O91 1s": 0.03, "O198 1s": -0.04, "Hf23 4f": -0.1, "O88 1s": -0.17, "Si122 2p": -0.22}}], "agreement_of_the_functionals_on_the_changes": {"margin": 0.1, "all methods": {"on_each_atom's_sign": {"agree": 5, "disagree": 0, "too_close_to_tell": 1}, "on_each_pair's_order": {"agree": 14, "disagree": 0, "too_close_to_tell": 1}}, "r²SCAN against HSE06": {"on_each_atom's_sign": {"agree": 6, "disagree": 0}, "on_each_pair's_order": {"agree": 14, "disagree": 0, "too_close_to_tell": 1}, "mean_difference": -0.04, "mean_absolute_difference_as_percent_of_the_mean_size": 2.9, "mean_absolute_difference_in_changes_between_atoms_as_percent_of_their_mean_size": 1.7}, "PBEsol against HSE06": {"on_each_atom's_sign": {"agree": 5, "disagree": 0, "too_close_to_tell": 1}, "on_each_pair's_order": {"agree": 14, "disagree": 0, "too_close_to_tell": 1}, "mean_difference": -0.05, "mean_absolute_difference_as_percent_of_the_mean_size": 8.5, "mean_absolute_difference_in_changes_between_atoms_as_percent_of_their_mean_size": 8.0}}, "median minutes for one hole on 32 CPUs, with each functional starting from the last one's orbitals": {"PBEsol": 5.0, "r²SCAN": 5.3, "HSE06": 27.8}, "run_times": ["single points of the ground state in VASP, in PBEsol, then r²SCAN, then HSE06, 3 runs (224 to 225 atoms): 2,370 to 3,577 s each on 32 vCPUs (AMD EPYC, Intel Xeon).", "single points with a core hole in VASP, in PBEsol, then r²SCAN, then HSE06, 21 runs (224 to 225 atoms): 1,608 to 5,924 s each on 32 vCPUs (AMD EPYC, Intel Xeon)."]}